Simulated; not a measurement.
{"reaction": "In(OiPr)3 + HF → InF(OiPr)2 + iPrOH", "what": "Exchange of OiPr in triisopropoxoindium with HF, in the gas", "ligands": {"OiPr": "isopropoxo"}, "about": "Each species is calculated as one uncharged molecule in vacuum, in its lowest form found, whatever its form in a real solid, liquid or vapour. Molecules are chosen to fill series, and some have never been made.", "series": ["Exchange of OiPr in M(OiPr)3 with HF, in the gas", "Exchange of X in InX3 with HF, in the gas", "Exchange of OiPr in In(OiPr)3 with a co-reactant, in the gas"], "method": {"program": "The DFT code, in Gaussian basis sets, with all electrons and scalar relativity (X2C).", "structures": "Shapes, conformers and spins were searched with the learned potential OrbMol-v2. The lowest few of each spin were then relaxed in PBE0-D3(BJ), which also gave the harmonic vibrations. That used x2c-TZVPPall on C and H, and the energies' basis on other atoms.", "energies": "Single points on those structures, each with a search for lower electronic states, in x2c-TZVPPall (quadruple zeta from K on) with added diffuse functions, and with no counterpoise correction. Open shells are unrestricted, and so is a singlet where that lowers it. Each species has the spin that is lowest in ωB97M-V, which is the main method. ωB97M(2) is a double hybrid.", "CCSD(T)": "On restricted Hartree–Fock orbitals, in x2c-TZVPPall, plus MP2's change on going to x2c-QZVPPall with added diffuse functions. Hf to Hg instead have cc-pwCVTZ-PP and cc-pwCVQZ-PP, with core potentials. The valence is correlated, with any shells just under it, and the rest is frozen. It isn't extrapolated to a complete basis.", "thermal_terms": "An ideal gas at 1 bar, of rigid rotors with PBE0-D3(BJ)'s unscaled harmonic vibrations. The entropy of modes under about 100 cm⁻¹ is damped by Grimme's formula. Only one conformer counts, so entropies and free energies of floppy molecules are rough. All the methods share these terms, and the spin–orbit shift.", "charges_and_bond_orders": "Intrinsic charges and spin populations come from the DFT code's own form of intrinsic atomic orbitals, and bond orders are Wiberg–Mayer indices in similar orbitals.", "spin_orbit_coupling": "Its shift is that of self-consistent two-component PBE0, in a triple-zeta basis with spin–orbit core potentials on heavy atoms. A light degenerate radical has its first-order lowering instead, and a free F, Cl or Br atom has its hydride's shift plus that lowering (an atom's from the DFT code's built-in PBE atom)."}, "check_against_measurements": "This reaction counts as unchecked, as the check had too few cases like it. On 30 measured exchange enthalpies (nearly all the mean, per ligand, of replacing all of a centre's halides, methyls or hydrides with HF or water), ωB97M-V is off by a mean of 5 kJ/mol (11%), and passes the marks that were set beforehand.", "check_of_the_search": "Of 139 random reactions that were searched again, with 2.5 times the effort and other random starts, 0 of 263 species and 2 of 32 saddles came out over 4 kJ/mol lower. The largest fall in a barrier was 41 kJ/mol (13%). The reaction enthalpies moved by a mean of 0.1 kJ/mol (0.04%). That leaves out 1 whose repeat hadn't ended.", "products_less_reactants": {"enthalpy_at_298_K_kJ_per_mol": {"ωB97M-V": -24.7, "PBE0-D3(BJ)": -24.2, "r²SCAN-D4": -27.4, "ωB97M(2)": -20.9, "CCSD(T)": -14.6}, "agreement": "The 5 values agree on its sign. They span 13 kJ/mol, or 52% of ωB97M-V's.", "its_parts_kJ_per_mol": {"ωB97M-V electronic energy": -28.2, "spin–orbit shift": 0.1, "PBE0-D3(BJ) zero-point energy": 7.4, "heating to 298 K": -4.0}, "PBE0-D3(BJ)_entropy_at_298_K_J_per_mol_K": 50, "ωB97M-V_Gibbs_energy_at_1_bar_kJ_per_mol": {"298 K": -40, "500 K": -52, "700 K": -65}, "D3(BJ)_dispersion's_part_of_PBE0's_value_kJ_per_mol": 11.8}, "barrier": {"path": "One step, in the reactant's spin, in which one molecule of the co-reactant binds to the centre, and passes a hydrogen to the leaving ligand's donor atom. No other mechanism was searched, and one may be faster. Any complex of the two reactants isn't calculated here. Where a Lewis acid meets a base such as NH3 or H2O, the barrier from their complex can be higher by 100 kJ/mol or more.", "no_result": "In 32 tries the learned potential OrbMol-v2 found no saddle point that joins these reactants and products. That doesn't show that there is none."}, "species": [{"species": "In(OiPr)3", "name": "triisopropoxoindium", "formula": "C9H21InO3", "spin": "singlet", "starts_relaxed": {"by the learned potential": 52, "by DFT, until clearly higher": 2}, "in_PBE0-D3(BJ)": {"bonds_to_the_centre": [{"ligand": "OiPr", "count": 3, "distances_Å": {"In–O": 1.983}, "bond_order": 0.78, "relaxed_force_constant_N_per_m": 283, "ligand's_intrinsic_charge_e": -0.42}], "angles_degrees": {"O–In–O": [120]}, "centre's_charge_e": {"intrinsic": 1.27, "Bader": 1.8}, "dipole_moment_D": 0.01, "highest_filled_level_eV": -7.49, "orbital_gap_eV": 6.14, "zero_point_energy_kJ_per_mol": 769.6, "entropy_at_298_K_J_per_mol_K": 569, "strongest_harmonic_infrared_bands_[cm⁻¹,km/mol]": [[999, 261], [1162, 266], [1194, 184], [3106, 197], [3129, 127]], "atoms_Å": "In 0.000 0.000 0.000; C 1.329 -3.043 -0.688; C 0.303 -2.447 -1.635; C 0.963 -1.694 -2.774; O -0.620 -1.630 -0.944; H 1.983 -3.749 -1.203; H 1.962 -2.252 -0.270; H 0.832 -3.567 0.130; H -0.297 -3.264 -2.058; H 1.593 -0.887 -2.380; H 1.604 -2.350 -3.367; H 0.208 -1.262 -3.433; C 1.752 2.902 0.066; C 2.370 1.647 0.652; C 2.124 1.545 2.145; O 1.921 0.489 -0.023; H 0.671 2.913 0.248; H 1.929 2.948 -1.010; H 2.170 3.802 0.522; H 3.454 1.678 0.478; H 1.047 1.540 2.352; H 2.564 0.629 2.542; H 2.557 2.395 2.679; C -3.267 0.808 -0.405; C -2.671 0.797 0.991; C -2.893 -0.534 1.685; O -1.301 1.142 0.967; H -4.345 0.635 -0.378; H -2.821 0.013 -1.013; H -3.084 1.768 -0.889; H -3.156 1.585 1.583; H -3.958 -0.756 1.788; H -2.445 -0.524 2.679; H -2.443 -1.345 1.101"}}, {"species": "HF", "name": "hydrogen fluoride", "formula": "HF", "smiles": "F", "spin": "singlet"}, {"species": "InF(OiPr)2", "name": "fluorodiisopropoxoindium", "formula": "C6H14FInO2", "spin": "singlet", "starts_relaxed": {"by the learned potential": 36, "by DFT, until clearly higher": 3}, "in_PBE0-D3(BJ)": {"bonds_to_the_centre": [{"ligand": "F", "count": 1, "distances_Å": {"In–F": 1.966}, "bond_order": 0.57, "relaxed_force_constant_N_per_m": 292, "ligand's_intrinsic_charge_e": -0.62}, {"ligand": "OiPr", "count": 2, "distances_Å": {"In–O": 1.963}, "bond_order": 0.84, "relaxed_force_constant_N_per_m": 306, "ligand's_intrinsic_charge_e": -0.39}], "angles_degrees": {"F–In–O": [118], "O–In–O": [125]}, "centre's_charge_e": {"intrinsic": 1.4, "Bader": 1.87}, "dipole_moment_D": 0.05, "highest_filled_level_eV": -7.81, "orbital_gap_eV": 5.91, "zero_point_energy_kJ_per_mol": 517.9, "entropy_at_298_K_J_per_mol_K": 489, "strongest_harmonic_infrared_bands_[cm⁻¹,km/mol]": [[560, 97], [994, 156], [1156, 146], [1195, 111], [3109, 114]], "atoms_Å": "In 0.000 0.000 0.000; F 1.808 -0.739 -0.217; C 0.539 -1.363 3.043; C 0.232 0.117 2.931; C 1.493 0.957 2.881; O -0.612 0.387 1.825; H 1.103 -1.584 3.952; H -0.384 -1.944 3.061; H 1.149 -1.689 2.192; H -0.358 0.420 3.806; H 1.243 2.015 2.788; H 2.093 0.824 3.784; H 2.114 0.660 2.029; C 0.699 0.834 -3.202; C -0.523 -0.010 -2.896; C -0.235 -1.493 -3.022; O -1.062 0.305 -1.623; H 1.519 0.574 -2.523; H 0.468 1.894 -3.090; H 1.052 0.665 -4.221; H -1.318 0.255 -3.605; H 0.575 -1.781 -2.341; H 0.083 -1.750 -4.034; H -1.125 -2.076 -2.782"}}, {"species": "iPrOH", "name": "isopropanol", "formula": "C3H8O", "smiles": "CC(C)O", "spin": "singlet"}], "run_times": ["search over shapes, conformers and spins, with the learned potential OrbMol-v2, 4 runs (2 to 34 atoms): 10 to 464 s each on 4 vCPUs (AMD EPYC).", "PBE0-D3(BJ) relaxations and vibrations, in the DFT code (34 atoms): 396 s on 16 vCPUs (AMD EPYC).", "single points in four functionals, with PBE0's charges and bond orders, in the DFT code (34 atoms): 230 s on 16 vCPUs (AMD EPYC).", "PBE0-D3(BJ) relaxations and vibrations, in the DFT code, 2 runs (2 to 12 atoms): 4 to 21 s each on 4 vCPUs (AMD EPYC).", "single points in four functionals, with PBE0's charges and bond orders, in the DFT code, 2 runs (2 to 12 atoms): 9 to 40 s each on 4 vCPUs (AMD EPYC).", "PBE0-D3(BJ) relaxations and vibrations, in the DFT code (24 atoms): 550 s on 8 vCPUs (AMD EPYC).", "single points in four functionals, with PBE0's charges and bond orders, in the DFT code (24 atoms): 209 s on 8 vCPUs (AMD EPYC).", "PBE0 single points without and with spin–orbit coupling, in the DFT code (34 atoms): 30 s on 16 vCPUs (AMD EPYC).", "CCSD(T) in a triple-zeta basis, and MP2 in a quadruple-zeta one, in the DFT code, 2 runs (24 to 34 atoms): 32 to 59 s each on one H200.", "PBE0 single points without and with spin–orbit coupling, in the DFT code, 2 runs (2 to 12 atoms): 3 to 5 s each on 4 vCPUs (AMD EPYC).", "CCSD(T) in a triple-zeta basis, and MP2 in a quadruple-zeta one, in the DFT code (2 atoms): 3 s on 4 vCPUs (AMD EPYC).", "PBE0 single points without and with spin–orbit coupling, in the DFT code (24 atoms): 22 s on 8 vCPUs (AMD EPYC).", "CCSD(T) in a triple-zeta basis, and MP2 in a quadruple-zeta one, in the DFT code (12 atoms): 17 s on 8 vCPUs (AMD EPYC).", "search for the saddle point, with the learned potential OrbMol-v2 (36 atoms): 1,619 s on 4 vCPUs (AMD EPYC)."]}